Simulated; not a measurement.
{"property": "hyperfine couplings of a paramagnetic defect, as ESR and ENDOR would see them", "host": "θ-Al₂O₃", "formula": "Al2O3", "defect": "an interstitial H next to an interstitial H", "symbol": "H_i–H_i", "charge": 1, "spin_S": "1/2", "method": "Every coupling is calculated by DFT, and not measured, in the plane-wave PAW program VASP 6.6.1 (a patched build), with the tensors as in Szász, Hornos, Marsman and Gali (Phys. Rev. B 88, 075202). Each is under its method's name: the screened hybrid HSE06; DD-PBE0, an unscreened hybrid with a share of 1/ε∞ = 0.332 of exact exchange (with ε∞ from r²SCAN in our DFT code); the meta-GGA r²SCAN; or the GGA PBEsol. With less exact exchange a trapped carrier tends to spread further. The cell has 190 sites, on r²SCAN's lattice from our DFT code, with the Γ point alone, a cutoff of 400 eV and the PAW files Al_GW, H and O. The starting structure and the spin came from an earlier search over sites, shapes and spins, in r²SCAN and HSE06 in our DFT code. HSE06 relaxed it at that spin, aiming at forces under 0.05 eV/Å. Each method was then made self-consistent at that one structure and spin, from HSE06's orbitals. The contact term includes VASP's perturbative term for the core's polarisation at O, which VASP finds with a GGA's potential in every method. It leaves out the frozen core's polarisation at Al. The calculation is scalar-relativistic, with no spin–orbit coupling, and so has no g shift and no orbital term. It has no vibrations either. Nuclear spins, moments and abundances are from EasySpin's table, after Stone (IAEA INDC(NDS)-0658 and 0650).", "lab_check": "For nuclei other than transition-metal guests' own, the method passed its check against 73 measured couplings of 45 centres: HSE06's median error in a coupling's size was 7%, with 65 within 30%. DD-PBE0's was 7%, r²SCAN's 10% and PBEsol's 19%. HSE06's median error in 16 measured quadrupole couplings' sizes was 8%, and 58 of 71 centres had the point group of their source's model. Signs weren't checked, and many of the measured values were read from abstracts or from others' tables. Another 8 measured centres have no finished calculation.", "known_error": "In tests in HSE06 on a few centres, the largest coupling of the atom with the most spin changed by up to 7% in a cell twice as large (5 centres, in SiC, AlN, Si₃N₄ and HfO₂), by up to 3% with a higher cutoff and finer grids (9 centres), and by under 1% when relaxed further (10). In the first two of those tests, weaker couplings changed by up to 11% and 6%. All of those were at the Γ point. For five more centres in smaller cells of InGaZnO₄, In₂O₃ and ZnO, three of them at a mean-value point, the higher cutoff and finer grids changed none by over 4%. In narrower gaps the spin reaches further, and the errors are larger: for Se⁺ in Si, in PBEsol, 512 sites on a mesh changed the nearest Si's coupling by about 20%, and a weaker one by over a factor of two. Each PAW file was tested on a few small radicals or free ions, against all-electron X2C in PySCF in the same functional, with the coupling's operator by our own code. Each isotope below has VASP's error in a for the worst test with s-like spin, and for the worst with pure p or d spin, whose a comes from polarisation alone, where there was such a test. Those errors are percentages of the all-electron HSE06 value, and a positive one lies on the side away from zero. With p or d spin, much of r²SCAN's and PBEsol's difference from HSE06 in a is this error in the core's treatment, so b and the atoms' spins compare the functionals more fairly. The field gradients weren't tested in that way. Quadrupole couplings of B, Zn, Ga, Ge and In may be somewhat off. Searching 61 defects again, with three times the random moves, found a lower state at 7 of their 183 stable charges (4%).", "definitions": "Couplings are for H = S·A·I, with the state's whole spin S, and include the sign of the isotope's magnetic moment. The isotropic part a is the contact term. The axial part b is half of the dipolar principal value of largest size, so an axial tensor has a + 2b along its axis and a − b across it. At g = 2, 28.0 MHz splits a line by 1 mT. Vzz is the electric field gradient's principal value of largest size, and η is |Vxx − Vyy|/|Vzz|. In the methods other than HSE06, b and Vzz are from the principal values whose axes lie nearest to HSE06's. An atom's spin is the net spin, in electrons, of all the space that is nearer to it than to any other atom, so a vacancy's is shared among its neighbours. The parts by angular momentum are those within its PAW sphere, which misses much of a diffuse orbital and can take in some of a neighbour's. Places are in Å from the defect's middle. They and the axes are in the Cartesian frame of the primitive cell below. A small v is a vacancy.", "notes": ["In the search this charge was never the lowest, at any Fermi level in the gap, so it would be seen only out of equilibrium, as after light or irradiation.", "The quadrupole coupling of Al may be somewhat too small, through its PAW file."], "structure_in_HSE06": {"in_words": "One H lies between the sites, with 1 O at 0.97 Å. One H lies between the sites, with 1 O at 1.55 Å. Those two atoms are 2.94 Å apart.", "atoms_as_element_x_y_z_spin": ["H -0.24 -1.44 -0.18 0.00", "H 0.24 1.44 0.18 0.55", "O -1.20 -1.46 -0.03 0.00", "O -1.30 1.43 0.09 0.18", "Al 1.55 2.85 0.59 0.02", "Al 1.60 0.06 0.61 0.02", "O 1.16 -0.07 -1.11 0.04", "O 1.19 2.90 -1.14 0.04", "O 1.15 -2.90 -1.08 0.00", "Al -1.75 -1.48 -1.80 0.00", "O 0.25 -0.06 1.84 0.03", "O 0.26 2.91 1.88 0.03", "O 2.58 1.46 0.91 0.04", "Al 1.63 -2.92 0.62 0.00", "Al -1.61 0.04 1.33 0.00", "O 0.26 -2.91 1.81 0.00", "Al -1.58 -3.01 1.30 0.00", "Al -1.58 2.94 1.26 0.00"]}, "spin_on_all_atoms_by_element": {"HSE06": {"Al": 0.07, "H": 0.55, "O": 0.38}, "DD-PBE0": {"Al": 0.07, "H": 0.56, "O": 0.37}, "r²SCAN": {"Al": 0.07, "H": 0.55, "O": 0.39}, "PBEsol": {"Al": 0.09, "H": 0.51, "O": 0.41}}, "isotopes": {"¹H": {"I": "1/2", "γ/2π_MHz/T": 42.577, "natural_abundance_percent": 99.9885, "tests_on_radicals": {"with s-like spin": {"all_electron_a_in_HSE06_MHz": 1440, "VASP's_error_percent": {"HSE06": 0, "r²SCAN": 1, "PBEsol": 0}}}}, "¹⁷O": {"I": "5/2", "γ/2π_MHz/T": -5.774, "Q_barn": -0.0256, "natural_abundance_percent": 0.038, "tests_on_radicals": {"with s-like spin": {"all_electron_a_in_HSE06_MHz": -275, "VASP's_error_percent": {"HSE06": 3, "r²SCAN": 15, "PBEsol": 6}}, "with pure p spin": {"all_electron_a_in_HSE06_MHz": -58.8, "VASP's_error_percent": {"HSE06": 5, "r²SCAN": 69, "PBEsol": 19}}, "VASP's_error_in_b_in_HSE06_percent": 2}}, "²⁷Al": {"I": "5/2", "γ/2π_MHz/T": 11.103, "Q_barn": 0.1466, "natural_abundance_percent": 100.0, "tests_on_radicals": {"with s-like spin": {"all_electron_a_in_HSE06_MHz": 640, "VASP's_error_percent": {"HSE06": -1, "r²SCAN": -5, "PBEsol": 0}}, "with pure p spin": {"all_electron_a_in_HSE06_MHz": -118, "VASP's_error_percent": {"HSE06": 4, "r²SCAN": 11, "PBEsol": -4}}, "VASP's_error_in_b_in_HSE06_percent": 0}}}, "about_the_shells": "No symmetry was imposed on the runs. The approximate point group has those of the crystal's operations that keep the nearby atoms within 0.07 Å (0.2 Å in a flexible network, if its bonds match), and the main spins and their couplings within 15%, in HSE06 or on a mesh if one was run. Spins and tensors are averaged over it, since the supercell and its k-point often have less symmetry than the defect. Where they split like nuclei by more than that, the group found is too low. A shell is the nuclei of one element that lie about as far from the defect's middle and whose principal values match within about 5% of the largest, by symmetry or by chance. Its values are their mean, and its place, neighbours and axis are those of one of them. Only the defect's own atoms, those with the most spin and the most strongly coupled are given, and none that lies nearly as close to the defect's image in the next cell. The values are for one frozen structure, whose spin can be gathered on fewer atoms than ESR finds. A real centre that hops or tunnels between like distortions shows their average, and one on another of the host's sites may differ.", "approximate_point_group": "C1", "shells": [{"nucleus": "¹H", "count": 1, "role": "the defect's own and the one with the most spin in HSE06", "place_Å": "0.24 1.44 0.18", "neighbours": "1 O at 1.55 Å", "spin_on_each_atom": {"HSE06": 0.551, "DD-PBE0": 0.561, "r²SCAN": 0.546, "PBEsol": 0.508}, "spin_in_its_sphere_in_HSE06": {"s": 0.258, "p": 0.007}, "isotropic_a_MHz": {"HSE06": 987, "DD-PBE0": 1007, "r²SCAN": 1013, "PBEsol": 878}, "axial_b_MHz": {"HSE06": 7.59, "DD-PBE0": 7.62, "r²SCAN": 7.98, "PBEsol": 7.5}, "principal_values_in_HSE06_MHz": [1003, 987, 973]}, {"nucleus": "¹H", "count": 1, "role": "the defect's own", "place_Å": "-0.24 -1.44 -0.18", "from_the_nearest_atom_with_the_most_spin_Å": 2.94, "neighbours": "1 O at 0.97 Å", "spin_on_each_atom": {"HSE06": -0.001, "DD-PBE0": -0.001, "r²SCAN": -0.001, "PBEsol": -0.001}, "isotropic_a_MHz": {"HSE06": 0.09, "DD-PBE0": 0.1, "r²SCAN": 0.1, "PBEsol": 0.04}, "axial_b_MHz": {"HSE06": 2.18, "DD-PBE0": 2.21, "r²SCAN": 2.17, "PBEsol": 2.1}, "principal_values_in_HSE06_MHz": [4.45, -2.26, -1.93], "axis_of_b_in_HSE06": "0.22 0.97 0.12"}, {"nucleus": "¹⁷O", "count": 1, "place_Å": "-1.30 1.43 0.09", "from_the_nearest_atom_with_the_most_spin_Å": 1.55, "neighbours": "1 H at 1.55 Å and 3 Al at 1.78 to 1.93 Å", "spin_on_each_atom": {"HSE06": 0.179, "DD-PBE0": 0.178, "r²SCAN": 0.183, "PBEsol": 0.176}, "spin_in_its_sphere_in_HSE06": {"s": 0.015, "p": 0.143}, "isotropic_a_MHz": {"HSE06": -129, "DD-PBE0": -134, "r²SCAN": -135, "PBEsol": -112}, "core's_part_of_a_in_HSE06_MHz": 23.5, "axial_b_MHz": {"HSE06": -29.8, "DD-PBE0": -29.9, "r²SCAN": -30.6, "PBEsol": -28.3}, "principal_values_in_HSE06_MHz": [-188, -98.9, -98.6], "axis_of_b_in_HSE06": "1.00 0.00 0.02", "quadrupole_coupling_eQVzz/h_MHz": {"HSE06": -0.8, "DD-PBE0": -0.83, "r²SCAN": -0.67, "PBEsol": -0.66}, "η_in_HSE06": 0.28}, {"nucleus": "¹⁷O", "count": 1, "place_Å": "1.19 2.90 -1.14", "from_the_nearest_atom_with_the_most_spin_Å": 2.19, "neighbours": "3 Al at 1.77 to 1.87 Å", "spin_on_each_atom": {"HSE06": 0.044, "DD-PBE0": 0.043, "r²SCAN": 0.045, "PBEsol": 0.049}, "spin_in_its_sphere_in_HSE06": {"s": 0.005, "p": 0.036}, "isotropic_a_MHz": {"HSE06": -40.5, "DD-PBE0": -41.4, "r²SCAN": -42.9, "PBEsol": -39.3}, "core's_part_of_a_in_HSE06_MHz": 5.64, "axial_b_MHz": {"HSE06": -7.87, "DD-PBE0": -7.8, "r²SCAN": -8.15, "PBEsol": -8.14}, "principal_values_in_HSE06_MHz": [-56.3, -32.7, -32.6], "axis_of_b_in_HSE06": "-0.43 -0.63 0.65", "quadrupole_coupling_eQVzz/h_MHz": {"HSE06": 2.95, "DD-PBE0": 2.96, "r²SCAN": 2.78, "PBEsol": 2.71}, "η_in_HSE06": 0.11}, {"nucleus": "¹⁷O", "count": 1, "place_Å": "1.16 -0.07 -1.11", "from_the_nearest_atom_with_the_most_spin_Å": 2.19, "neighbours": "3 Al at 1.78 to 1.92 Å", "spin_on_each_atom": {"HSE06": 0.041, "DD-PBE0": 0.04, "r²SCAN": 0.042, "PBEsol": 0.045}, "spin_in_its_sphere_in_HSE06": {"s": 0.005, "p": 0.033}, "isotropic_a_MHz": {"HSE06": -38.8, "DD-PBE0": -39.6, "r²SCAN": -41.0, "PBEsol": -38.1}, "core's_part_of_a_in_HSE06_MHz": 5.15, "axial_b_MHz": {"HSE06": -7.23, "DD-PBE0": -7.19, "r²SCAN": -7.47, "PBEsol": -7.43}, "principal_values_in_HSE06_MHz": [-53.3, -31.7, -31.5], "axis_of_b_in_HSE06": "-0.40 0.67 0.63", "quadrupole_coupling_eQVzz/h_MHz": {"HSE06": 2.96, "DD-PBE0": 2.97, "r²SCAN": 2.8, "PBEsol": 2.74}, "η_in_HSE06": 0.25}, {"nucleus": "¹⁷O", "count": 1, "place_Å": "2.58 1.46 0.91", "from_the_nearest_atom_with_the_most_spin_Å": 2.46, "neighbours": "3 Al at 1.74 to 1.83 Å", "spin_on_each_atom": {"HSE06": 0.041, "DD-PBE0": 0.04, "r²SCAN": 0.042, "PBEsol": 0.044}, "spin_in_its_sphere_in_HSE06": {"s": 0.004, "p": 0.032}, "isotropic_a_MHz": {"HSE06": -31.2, "DD-PBE0": -31.6, "r²SCAN": -33.9, "PBEsol": -31.5}, "core's_part_of_a_in_HSE06_MHz": 5.08, "axial_b_MHz": {"HSE06": -7.07, "DD-PBE0": -7.05, "r²SCAN": -7.36, "PBEsol": -7.19}, "principal_values_in_HSE06_MHz": [-45.4, -24.2, -24.1], "axis_of_b_in_HSE06": "0.95 0.01 0.32", "quadrupole_coupling_eQVzz/h_MHz": {"HSE06": 3.55, "DD-PBE0": 3.55, "r²SCAN": 3.4, "PBEsol": 3.31}, "η_in_HSE06": 0.28}, {"nucleus": "¹⁷O", "count": 1, "place_Å": "0.26 2.91 1.88", "from_the_nearest_atom_with_the_most_spin_Å": 2.25, "neighbours": "4 Al at 1.82 to 2.00 Å", "spin_on_each_atom": {"HSE06": 0.029, "DD-PBE0": 0.028, "r²SCAN": 0.029, "PBEsol": 0.031}, "spin_in_its_sphere_in_HSE06": {"s": 0.003, "p": 0.022}, "isotropic_a_MHz": {"HSE06": -22.8, "DD-PBE0": -23.3, "r²SCAN": -24.4, "PBEsol": -22.6}, "core's_part_of_a_in_HSE06_MHz": 3.59, "axial_b_MHz": {"HSE06": -5.18, "DD-PBE0": -5.17, "r²SCAN": -5.35, "PBEsol": -5.25}, "principal_values_in_HSE06_MHz": [-33.2, -17.7, -17.6], "axis_of_b_in_HSE06": "-0.22 0.63 0.75", "quadrupole_coupling_eQVzz/h_MHz": {"HSE06": -0.88, "DD-PBE0": -0.88, "r²SCAN": -0.81, "PBEsol": -0.8}, "η_in_HSE06": 0.3}, {"nucleus": "²⁷Al", "count": 1, "place_Å": "1.48 4.35 -2.26", "from_the_nearest_atom_with_the_most_spin_Å": 3.99, "neighbours": "6 O at 1.85 to 2.01 Å", "spin_on_each_atom": {"HSE06": 0.005, "DD-PBE0": 0.005, "r²SCAN": 0.005, "PBEsol": 0.006}, "spin_in_its_sphere_in_HSE06": {"s": 0.002, "p": 0.002, "d": 0.001}, "isotropic_a_MHz": {"HSE06": 17.5, "DD-PBE0": 16.3, "r²SCAN": 19.0, "PBEsol": 23.2}, "axial_b_MHz": {"HSE06": 1.38, "DD-PBE0": 1.35, "r²SCAN": 1.41, "PBEsol": 1.49}, "principal_values_in_HSE06_MHz": [20.2, 16.1, 16.1], "axis_of_b_in_HSE06": "0.13 0.80 -0.59", "quadrupole_coupling_eQVzz/h_MHz": {"HSE06": 3.21, "DD-PBE0": 3.23, "r²SCAN": 3.03, "PBEsol": 3.13}, "η_in_HSE06": 0.39}], "agreement_between_methods": {"about": "Each is against HSE06. The overlap is 1 − Σ|s − s′|/Σ(|s| + |s′|) over all atoms, and is 1 where their spins are the same. The counts and the mean are over the shells above that have a principal value of 5 MHz or more in HSE06, and the mean is of the changes' sizes, in the principal value whose axis lies nearest to that of HSE06's largest.", "DD-PBE0": {"overlap_of_the_atoms'_spins": 0.99, "shells_with_the_same_sign_of_a": "7 of 7", "same_strongest_shell": true, "mean_change_in_the_largest_principal_value_percent": 2}, "r²SCAN": {"overlap_of_the_atoms'_spins": 0.99, "shells_with_the_same_sign_of_a": "7 of 7", "same_strongest_shell": true, "mean_change_in_the_largest_principal_value_percent": 5}, "PBEsol": {"overlap_of_the_atoms'_spins": 0.95, "shells_with_the_same_sign_of_a": "7 of 7", "same_strongest_shell": true, "mean_change_in_the_largest_principal_value_percent": 8}}, "host_crystal": {"space_group": "C2/m", "primitive_cell_Å": ["0.0000 2.9100 0.0000", "-1.3533 0.0000 5.4554", "5.9045 -1.4550 -0.0128"], "supercell_matrix": [[4, -1, 0], [1, -1, -2], [3, 2, 1]], "nearest_image_Å": 12.9}, "run_times": ["a rough start in PBEsol or PBEsol+U, an HSE06 relaxation, and the couplings in HSE06 and then in the three other methods, in VASP (192 atoms): 6,467 s on 16 vCPUs (AMD EPYC)."]}